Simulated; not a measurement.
{"formula": "CeAuGe", "space_group": "P6_3/mmc", "property": "orbital make-up of the electronic states", "method": {"name": "r²SCAN, with Löwdin's projections of the states", "program": "our DFT code", "known_error": "In our tests on 61 crystals, our DFT code and VASP agreed within 0.05 eV on a centre and 1 point on a share nine times in ten, but another choice of orbitals often changes a share by 10 to 60% of itself, and typically moves a centre by 0.1 eV, or by 0.3 for an early metal's d and 0.7 for a metal's p."}, "notes": ["Our DFT code projects the states on free atoms' orbitals, made orthogonal by Löwdin's method, and our own script averages over energy, so counts and shares are approximate.", "A shell's centre is the mean energy of the middle 80% of its filled states, over all its element's atoms, and its marks are the means around their 10% and 90% points. Its count includes its share of the bonds, so a formally empty shell has one too.", "Energies are from the Fermi level, and states are counted down to −12 eV, or −17 for Ce 5d, Ge 4s and Ge 4p. A shell may have gaps between its marks, so its centre is a mean and needn't be a level. Weight in a distant band can pull a mark far out, and the centre too.", "Densities of states are of both spins, and are converged to about 5%, except beside narrow peaks and in dips. Those at the Fermi level are averaged over about 0.1 eV, so beside a steep edge they take in its tail.", "The rest of the states lies in shells that aren't named, such as most elements' outer s, or in no orbital, as between the atoms. Most metals' empty p shells aren't projected on, so their neighbours' counts and shares take in part of that weight.", "The d shell of Ce is wide enough to take in part of the neighbours' states, so its weight in the filled states and at the Fermi level can be too high.", "These states are calculated without spin–orbit coupling, which would split Au 5d and Ce 4f.", "The remaining notes are on the crystal's structure and ground state.", "A measured crystal that otherwise matches it is reported with a distortion to a lower symmetry, which the calculated one lacks.", "r²SCAN leaves the 4f electron of trivalent Ce at the Fermi level, which can make an insulator a metal. A partly filled 4f shell has several states in r²SCAN, and a calculation can end in one that is up to 0.1 eV per atom above the lowest.", "r²SCAN can give a metal moments that are too large, or that the real one lacks, and can choose the wrong order."], "caution": "The crystal's structure or ground state is in some doubt; see the notes after the results.", "values": {"filled_shells": {"Ce 5d": {"electrons_per_atom": 2.0, "centre_eV": -2.94, "lower_mark_eV": -7.8, "upper_mark_eV": -0.8}, "Ce 4f": {"electrons_per_atom": 1.2, "centre_eV": -0.51, "lower_mark_eV": -1.6, "upper_mark_eV": -0.4}, "Au 5d": {"electrons_per_atom": 9.5, "centre_eV": -5.37, "lower_mark_eV": -6.2, "upper_mark_eV": -4.2}, "Ge 4s": {"electrons_per_atom": 1.4, "centre_eV": -8.82, "lower_mark_eV": -9.9, "upper_mark_eV": -3.6}, "Ge 4p": {"electrons_per_atom": 3.2, "centre_eV": -2.61, "lower_mark_eV": -6.1, "upper_mark_eV": -0.8}}, "states_at_the_fermi_level_per_eV_per_atom": 0.2, "mean_states_per_eV_per_atom_in_ranges_from_the_fermi_level": {"−1.5 to 0 eV": 0.76, "−0.3 to 0 eV": 0.1, "0 to 0.3 eV": 0.81, "0 to 1.5 eV": 2.31}, "shares_at_the_fermi_level_percent": {"Ce 5d": 56, "Ce 4f": 19, "Ge 4p": 10, "Au 5d": 3, "the rest": 12}, "states_at_the_fermi_level_per_eV_per_atom_of_its_element": {"Ce 5d": 0.34, "Ce 4f": 0.11, "Au 5d": 0.02, "Ge 4s": 0.003, "Ge 4p": 0.06}}, "structure": {"cell": {"a": 4.457, "c": 8.139}, "sites": [["Ce", "2a", 0, 0, 0], ["Au", "2c", "1/3", "2/3", 0.25], ["Ge", "2d", "1/3", "2/3", 0.75]], "relaxed_in": "r²SCAN", "starting_structure": "a calculated one from the Materials Project"}, "ground_state": {"method": "r²SCAN", "program": "our DFT code", "energy_above_hull_meV_per_atom": 5, "magnetic_order": "ferromagnetic", "kind_of_order_is_decided_in_this_method": false}, "notes_on_the_results": {"notes": ["Within 1.5 eV of the Fermi level the density of states, per eV and atom and averaged over about 0.1 eV, is highest (7.83) at +1.45 eV. Within 1.5 eV of the Fermi level it is lowest (0.086) at −0.15 eV.", "The remaining notes are on the crystal's structure and ground state.", "The crystal's relaxation began in space group Pnma with 12 atoms in the primitive cell, and ended within 0.03 Å of the higher symmetry of space group P6_3/mmc.", "The crystal lies 5 meV per atom above another structure of this formula, a measured one (COD 1510083) in space group P6_3mc.", "The magnetic order is undecided, since the lowest states are too close to rank with confidence."]}, "run_times": {"this_property": ["Our DFT code, r²SCAN single point with density of states (12 atoms, 200 k-points, 1,080-point k-mesh for the density of states, spin-polarised): 1.9 min on 16 vCPUs (AMD EPYC)."]}}